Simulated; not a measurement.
{"formula": "ZrNi2Au", "space_group": "I-4m2", "property": "Mössbauer parameters", "of": {"nucleus": "197Au"}, "method": {"name": "r²SCAN", "program": "dft", "known_error": "Those of linear gold(I) were 11 to 38% too small, and those of square-planar gold(III) up to 1.9 mm/s off, most of all where the measured one is near zero."}, "notes": ["Spin–orbit coupling is left out, which can move the gradients at and beside Au. In our tests it moved some heavy elements' by next to nothing, and Bi's in Bi₂Se₃ by over half.", "The line was fitted to shifts from −1.47 to +2.45 mm/s, so one outside that range may be further off."], "values": {"sites": {"Au": {"isomer_shift_mm_per_s": null, "quadrupole_splitting_mm_per_s": -0.05, "Vzz_1e21_V_per_m2": -0.46, "asymmetry": 0, "Vzz_axis": "along c"}}}, "structure": {"cell": {"a": 3.764, "c": 8.264}, "sites": [["Zr", "2a", 0, 0, 0], ["Ni", "2b", 0, 0, 0.5], ["Ni", "2c", 0, 0.5, 0.25], ["Au", "2d", 0, 0.5, 0.75]], "relaxed_in": "r²SCAN", "starting_structure": "a calculated one from the Alexandria database"}, "ground_state": {"method": "r²SCAN", "program": "dft", "energy_above_hull_meV_per_atom": 79, "magnetic_order": "none"}, "notes_on_the_results": {"notes": ["The parameters are for atoms at rest. Velocities are for the γ ray of 77.3 keV. The splitting has the sign of eQVzz, for the ground level's tabulated quadrupole moment Q of +547 mb (Stone, IAEA, INDC(NDS)-0833, 2021).", "At Au the isomer shift comes out as +4.62 mm/s.", "By Löwdin's projections in the DFT code, Au's d orbitals hold 9.52 electrons, and dxy + dx²−y² − (dxz + dyz)/2 − dz² is +0.03, with z along the axis of Vzz. These counts move charge from anions to cations, so they compare only between sites with like neighbours, and to about 0.03 electron. A positive imbalance makes Vzz more positive, but uneven p orbitals, which aren't counted, often outweigh it.", "The isomer shift is against a source in Pt, from the density at the nucleus by a straight line that is fitted to the measured shifts of 12 sites. It misses those by nearly a fifth of their range, so the shift isn't given as a value."]}, "run_times": {"this_property": ["r²SCAN single point with electric field gradients (4 atoms, 18,000 k-points): 4.8 min on 4 vCPUs (Intel Xeon).", "r²SCAN single point with electric field gradients on a coarser k-mesh as a check (4 atoms, 6,912 k-points): 54 s on 4 vCPUs (Intel Xeon).", "r²SCAN single point (4 atoms, 3,888 k-points): 25 s on 4 vCPUs (AMD EPYC).", "Together these used 25 vCPU-minutes."]}}